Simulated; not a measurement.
{"formula": "Mn2FeGe3", "space_group": "Cmmm", "property": "Bader charges", "method": {"name": "r²SCAN, with Bader's analysis of the density", "program": "our DFT code", "known_error": "In our tests on over 100 crystals, our DFT code's and VASP's mean charges of an element differed by 0.01 e in the median, and by about 0.3 e at most, in perchlorates, where our DFT code's match a calculation with all the electrons."}, "notes": ["A Bader charge is not an oxidation state: in a salt it's usually smaller, and in an alloy it also counts how the atoms share the space.", "Our own script averages the atoms' charges, and gives any maximum of the density on a bond between two like atoms of a non-metal or metalloid to those atoms.", "Electrons between the atoms, as in an electride, count as an atom's unless the density has a maximum there.", "The remaining notes are on the crystal's structure and ground state.", "r²SCAN puts the magnetic metals Cr, Fe and Co too low in energy beside many of their compounds, so one that has been made can seem unstable, most of all where that element is among its competing phases.", "r²SCAN can give a metal moments that are too large, or that the real one lacks, and can choose the wrong order."], "structure": {"cell": {"a": 5.057, "b": 8.614, "c": 4.094}, "sites": [["Mn", "4e", 0.25, 0.25, 0], ["Fe", "2a", 0, 0, 0], ["Ge", "2b", 0.5, 0, 0], ["Ge", "4j", 0, 0.1654, 0.5]], "relaxed_in": "r²SCAN", "starting_structure": "a calculated one from the Open Quantum Materials Database"}, "values": {"mean_charges_e": {"Mn": 0.35, "Fe": 0.05, "Ge": -0.25}, "mean_basin_volumes_Å3": {"Mn": 11.1, "Fe": 11.6, "Ge": 18.5}}, "ground_state": {"method": "r²SCAN", "program": "our DFT code", "energy_above_hull_meV_per_atom": 54, "magnetic_order": "ferromagnetic"}, "run_times": {"this_property": ["Our DFT code, r²SCAN single point with Bader charges (6 atoms, 1,000 k-points, spin-polarised): 89 s on 4 vCPUs (AMD EPYC)."]}}